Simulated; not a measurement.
{"formula": "Fe2P2O7", "space_group": "P-1", "property": "magnetic ordering temperature, exchange couplings and magnons", "method": {"name": "r²SCAN+U (U = 2.5 eV on Fe) fit to collinear orders' energies, with a classical Monte Carlo", "program": "The DFT code and UppASD 6.0.2", "known_error": "On oxides and fluorides with a U it was mostly too low, and came within a quarter of the measured ordering temperature for 7 of 9 in our first test but only 1 of 11 in a second, where it gave 0.1 to 2 times the measured one, and it was far too high for a ferromagnetic iodide."}, "notes": ["These values belong to the calculated collinear order, which may well not be the real one, and another order would have others.", "The couplings are from the energies of collinear orders, with the relaxed crystal held. 26 runs were made, in cells of up to 22 atoms. The k-meshes have 40 to 80 points.", "The model leaves out anisotropy, which can hold a collinear order against a small gain.", "The Curie–Weiss temperature is much rougher than an ordering temperature, and can have the wrong sign where couplings compete.", "A coupling's neighbours are the number of such pairs that an atom of its first site has, on average.", "With the same couplings, quantum spins S would have mean-field and Curie–Weiss temperatures (S + 1)/S times as large as these classical ones.", "With a U the couplings and magnons may still be too strong. Classical spins order too low, which can hide that in the temperature.", "The remaining notes are on the crystal's structure and ground state.", "In our tests on oxides, the gap in r²SCAN with a U missed measured ones by 0.5 eV on average, and was about as often too wide as too narrow.", "r²SCAN+U can choose the wrong magnetic order, or give one to a crystal that really has none."], "caution": "Some of these results are doubtful; see the notes after them.", "structure": {"cell": {"a": 4.502, "b": 5.254, "c": 5.525, "alpha": 103.67, "beta": 97.92, "gamma": 99.14}, "sites": [["Fe", "2i", 0.4825, 0.3184, 0.6994], ["P", "2i", 0.0915, 0.7843, 0.7868], ["O", "1a", 0, 0, 0], ["O", "2i", 0.2125, 0.3812, 0.3699], ["O", "2i", 0.2761, 0.9355, 0.6356], ["O", "2i", 0.2788, 0.6226, 0.9196]], "relaxed_in": "r²SCAN+U (U = 2.5 eV on Fe)", "starting_structure": "a measured one from the Crystallography Open Database"}, "values": {"neel_temperature_K": 12, "mean_field_temperature_K": 22, "curie_weiss_temperature_K": 0.17, "model_keeps_the_order": false, "magnon_bandwidth_meV": null, "mean_spins_with_what_they_induce_μB": {"Fe": 4.0}, "chief_couplings": [{"pair": "Fe–Fe", "distance_Å": 3.24, "neighbours": 1, "spins": "parallel", "J_meV": 1.94}, {"pair": "Fe–Fe", "distance_Å": 3.39, "neighbours": 1, "spins": "parallel", "J_meV": 1.39}, {"pair": "Fe–Fe", "distance_Å": 3.59, "neighbours": 1, "spins": "opposed", "J_meV": -0.35}, {"pair": "Fe–Fe", "distance_Å": 4.5, "neighbours": 2, "spins": "parallel", "J_meV": 0.03}, {"pair": "Fe–Fe", "distance_Å": 4.92, "neighbours": 1, "spins": "opposed", "J_meV": 0.09}, {"pair": "Fe–Fe", "distance_Å": 5.13, "neighbours": 1, "spins": "parallel", "J_meV": -0.15}, {"pair": "Fe–Fe", "distance_Å": 5.25, "neighbours": 1, "spins": "opposed", "J_meV": -1.22}, {"pair": "Fe–Fe", "distance_Å": 5.25, "neighbours": 2, "spins": "opposed", "J_meV": 0.03}, {"pair": "Fe–Fe", "distance_Å": 5.42, "neighbours": 1, "spins": "parallel", "J_meV": -0.14}, {"pair": "Fe–Fe", "distance_Å": 5.52, "neighbours": 2, "spins": "parallel", "J_meV": 0.01}, {"pair": "Fe–Fe", "distance_Å": 6.35, "neighbours": 2, "spins": "opposed", "J_meV": -0.62}, {"pair": "Fe–Fe", "distance_Å": 6.63, "neighbours": 2, "spins": "parallel", "J_meV": -0.16}, {"pair": "Fe–Fe", "distance_Å": 6.66, "neighbours": 2, "spins": "opposed", "J_meV": -0.01}, {"pair": "Fe–Fe", "distance_Å": 6.76, "neighbours": 1, "spins": "opposed", "J_meV": -0.09}]}, "ground_state": {"method": "r²SCAN+U", "program": "dft", "energy_above_hull_meV_per_atom": 0, "magnetic_order": "antiferromagnetic"}, "notes_on_the_results": {"notes": ["They are fitted to E = −Σ J e·e over pairs of unit vectors, so a positive J favours parallel spins. There are 15 couplings, out to 7.1 Å, which take in those of longer bonds. Of the couplings, 1 is too small to tell from none, and taken as none. The fit has no separate term for 4 bonds within that reach, the shortest at 5.67 Å, so their couplings are either missing or taken in by others. The fit misses the energies by 0.00 meV per spin, where those energies span 5.9 meV per spin.", "All of one atom's couplings add up to: Fe +5.57 meV. In such a sum each counts as positive where it favours this order. In the model, parallel spins lie 2.8 meV per spin above this order, with the structure held.", "Cooled in UppASD, the model ends in a spiral or canted state, 0.01 meV per spin below this order. That gain is 0.2% of the cooled state's energy. In that state the Fe–Fe pairs at 5.25 Å that are opposed in this order have a mean cosine of −0.94, and the Fe–Fe pairs at 6.63 Å that are parallel in this order have a mean cosine of +0.60.", "In a classical Monte Carlo (UppASD) the cooled state orders at 12 K, against 22 K in mean field. That state isn't the collinear order that was calculated, but is nearly level with it and has no net moment either, so its temperatures are taken for the crystal's.", "The remaining notes are on the crystal's structure and ground state.", "The crystal's relaxation began in space group P1 with 11 atoms in the primitive cell, and ended within 0.03 Å of the higher symmetry of space group P-1."]}, "run_times": {"this_property": ["r²SCAN+U single point, 24 runs (22 atoms, spin-polarised): from 6 s (40 k-points) to 19 s (48 k-points) on 16 vCPUs (AMD EPYC), summing to 4.2 min.", "r²SCAN+U single point, 2 runs (11 atoms, 80 k-points, spin-polarised): 14 to 30 s each on 4 vCPUs (AMD EPYC).", "UppASD, classical Heisenberg Monte Carlo temperature scan with the model's ground state (4 spins and 40 couplings per cell, supercells of some thousands of spins): 2.2 min on 16 vCPUs (AMD EPYC).", "Together these used 1.8 vCPU-hours."]}}